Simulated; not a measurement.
{"formula": "Sr5CaTe6", "space_group": "C2/m", "property": "surface energy and band edges", "of": {"face": "(1 3 1)", "termination": "Sr5CaTe6, with Sr5CaTe6 at 3.31 Å beneath it as cut"}, "method": {"name": "r²SCAN+rVV10 on a slab, with HSE06 for the band edges that are marked so", "program": "dft", "known_error": "In our tests on ten faces, ionisation energies were on average 0.4 eV off in HSE06 and 0.8 in r²SCAN, and up to 1.1 and 1.7 too low (MgO), and seven faces' affinities 0.3 and 0.4 eV off on average, and up to 0.9 and 1.2; the surface energy is untested."}, "notes": ["The cut breaks 7.6 Sr–Te (3.31 to 3.36 Å) and 1.5 Ca–Te (3.24 Å) bonds per nm², for the two new faces together.", "The slab is bare and stoichiometric. A learned potential (PET-OMat) chose its cut and starting positions, from which r²SCAN+rVV10 relaxed it, with its middle held. A reconstruction may have been missed.", "The remaining notes are on the crystal's structure and ground state.", "The gap in r²SCAN+rVV10 is typically 20 to 30% too narrow, by our tests.", "With spin–orbit coupling a gap in r²SCAN+rVV10 is usually too narrow, so it needn't be nearer the real one than the gap without."], "structure": {"cell": {"a": 8.102, "b": 14.033, "c": 8.101, "beta": 109.48}, "sites": [["Sr", "2a", 0, 0, 0], ["Sr", "4g", 0, 0.3318, 0], ["Sr", "4h", 0, 0.1662, 0.5], ["Ca", "2d", 0, 0.5, 0.5], ["Te", "4i", 0.2561, 0, 0.7462], ["Te", "8j", 0.2449, 0.3368, 0.7455]], "relaxed_in": "r²SCAN+rVV10", "starting_structure": "a calculated one from the Alexandria database", "slab": {"atoms": 72, "thickness_A": 19.8, "surface_cell": {"a": 10.46, "b": 13.23, "gamma": 108.4}}}, "values": {"surface_energy_J_per_m2": 0.43, "ionisation_energy_eV": 4.68, "electron_affinity_eV": 2.63, "ionisation_energy_hse06_eV": 4.87, "electron_affinity_hse06_eV": 2.46, "gap_at_face_eV": 2.05, "tensile_surface_stress_averaged_over_directions_N_per_m": 0.6, "outer_atoms_move_out_from_slab_middle_A": {"Te": 0.06, "Sr": -0.07, "Ca": -0.18}}, "ground_state": {"method": "r²SCAN+rVV10", "program": "dft", "energy_above_hull_meV_per_atom": 6, "magnetic_order": "none"}, "notes_on_the_results": {"notes": ["The values leave out spin–orbit coupling, which takes the crystal's gap from 2.05 to 1.77 eV, and can move both band edges."]}, "run_times": {"this_property": ["The learned potential PET-OMat, first guess at the structure, which DFT may not use (12 atoms): 11 s on 4 vCPUs (Intel Xeon).", "The learned potential PET-OMat, screening and relaxations of candidate slabs, 3 runs (at most 128 atoms): from 33 s (1 face) to 5.4 min (17 faces) on 16 vCPUs (AMD EPYC), summing to 6.5 min.", "r²SCAN+rVV10 relaxation in a fixed cell, 6 runs (4 k-points, cell with vacuum): from 16 s (24 atoms, 4 steps) to 73 s (72 atoms, 5 steps) on 16 vCPUs (AMD EPYC), summing to 4.8 min.", "r²SCAN+rVV10 single point, 8 runs (cell with vacuum): from 16 s (24 atoms, 9 k-points) to 53 s (72 atoms, 6 k-points) on 16 vCPUs (AMD EPYC), summing to 4.0 min.", "r²SCAN+rVV10 single point, 4 runs: from 19 s (12 atoms, 48 k-points) to 28 s (24 atoms, 4 k-points, cell with vacuum) on 4 vCPUs (AMD EPYC), summing to 86 s.", "r²SCAN+rVV10 single point with band energies, 3 runs (cell with vacuum): from 51 s (36 atoms, 9 k-points, bands at 20 k-points) to 3.0 min (72 atoms, 4 k-points, bands at 14 k-points) on 16 vCPUs (AMD EPYC), summing to 6.3 min.", "r²SCAN+rVV10 single point with band energies (12 atoms, 3×3×3 k-mesh, bands at 1 k-point): 12 s on 4 vCPUs (AMD EPYC).", "HSE06 single point with band energies (12 atoms, 3×3×3 k-mesh, bands at 5 k-points): 27 s on 16 vCPUs (AMD EPYC).", "HSE06 single point, 3 runs (cell with vacuum): from 21 s (24 atoms, 4 k-points) to 87 s (48 atoms, 2 k-points) on 16 vCPUs (AMD EPYC), summing to 3.2 min.", "Together these used 6.9 vCPU-hours.", "These runs were for 3 cuts of its faces together."]}}